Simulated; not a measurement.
{"formula": "Fe3VSe4", "space_group": "P-4", "property": "effective masses", "method": {"name": "r²SCAN without spin–orbit coupling or phonons, as the bare bands' conductivity masses, averaged over each edge's carriers at 300 K", "program": "The DFT code and BoltzTraP2 26.3.1", "known_error": "We have no test on magnets or on bands as narrow as its holes', whose masses depend strongly on the functional, and whose real carriers often hop as small polarons."}, "notes": ["A carrier's mass is the harmonic mean over directions.", "The distance to the next band is the least at one k-point, among the states within 0.1 eV of the edge.", "The moments are held in their order, which a real crystal may have lost at 300 K. Another order, even of nearly the same energy, can halve or double a heavy mass.", "Values are capped at 50 mₑ. A heavier mass is only rough, and the interpolation's noise can make it far too light.", "The remaining notes are on the crystal's structure and ground state.", "r²SCAN's large moments can open a gap in a chalcogenide or pnictide of Fe, Co or Ni that is really a metal, as FeSe is, though a real gap may also be over twice as wide.", "r²SCAN can choose the wrong magnetic order, or give one to a crystal that really has none.", "r²SCAN puts the magnetic metals Cr, Fe and Co too low in energy beside many of their compounds, so this crystal's energy above the hull may be too high."], "caution": "Some of these results are doubtful; see the notes after them.", "values": {"electron_mass_mₑ": 2.8, "electron_masses_by_direction_mₑ": {"in the ab plane": 2.2, "along c": 5.9}, "electron_density_of_states_mass_mₑ": 2.2, "effective_density_of_conduction_states_at_300_K_per_cm3": 8.2e+19, "distance_to_the_next_conduction_band_of_its_spin_eV": 0.23, "hole_mass_mₑ": 4.3, "hole_masses_by_direction_mₑ": {"in the ab plane": 2.9, "along c": "over 50"}, "hole_density_of_states_mass_mₑ": 7.8, "effective_density_of_valence_states_at_300_K_per_cm3": 5.4e+20, "distance_to_the_next_valence_band_of_its_spin_eV": 0.07}, "structure": {"cell": {"a": 5.622, "c": 5.529}, "sites": [["Fe", "1a", 0, 0, 0], ["Fe", "2g", 0, 0.5, 0.4799], ["V", "1b", 0, 0, 0.5], ["Se", "4h", 0.2412, 0.2599, 0.7491]], "relaxed_in": "r²SCAN", "starting_structure": "a calculated one from the Alexandria database"}, "ground_state": {"method": "r²SCAN", "program": "dft", "energy_above_hull_meV_per_atom": 70, "magnetic_order": "antiferromagnetic"}, "notes_on_the_results": {"notes": ["Holes: 2.90 mₑ in the ab plane and 120 along c, with a harmonic mean of 4.31. Their density-of-states mass, with all bands and valleys, is 7.77 mₑ. At the edge's own wavevector, the next band of its spin lies 0.18 eV lower. Among the states within 0.1 eV of the edge, that vertical distance falls to about 0.07 eV.", "The gap of these bands, 0.71 eV, is well under HSE06's, 1.62, but HSE06 can overstate the gaps of such compounds, so either may be the nearer.", "The magnetic cell is twice as large as the crystal's primitive cell. That folds the bands, so the next band can be the same one, brought from another wavevector.", "The remaining notes are on the crystal's structure and ground state.", "The crystal's relaxation began in space group P-43m with 8 atoms in the primitive cell, and didn't keep that symmetry.", "Against the structure on which the magnetic orders were first compared, the lowest one's relaxation strains the crystal by up to 1.7% and shifts atoms by up to 0.11 Å."]}, "run_times": {"this_property": ["r²SCAN single point with band energies, 5 runs (16 atoms, 128 k-points, spin-polarised): from 34 s (bands at 31 k-points) to 2.9 min (bands at 320 k-points) on 16 vCPUs (AMD EPYC), summing to 8.5 min.", "BoltzTraP2, band interpolation and Boltzmann transport (16 atoms, 18 bands, 305 irreducible k-points): 7 s on 4 vCPUs (Intel Xeon).", "Together these used 2.3 vCPU-hours."]}}